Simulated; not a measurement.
{"formula": "Mg2TiPd8", "space_group": "C2/m", "property": "electric field gradients and quadrupole couplings", "method": {"name": "r²SCAN", "program": "our DFT code", "known_error": "In our tests on 74 crystals, 83 quadrupole couplings of various elements lay typically 10% from the measured ones, and within 25% four times in five, though small ones can be far off."}, "notes": ["The gradients are for atoms at rest. Vzz is the tensor's principal value of largest size. A coupling is the size of eQVzz/h, for the isotope's tabulated quadrupole moment Q (Stone, IAEA, INDC(NDS)-0833, 2021). A site's number counts its element's sites in the structure's order."], "caution": "Some of these results are doubtful; see the notes after them.", "values": {"sites": {"Mg": {"Vzz_1e21_V_per_m2": -0.44, "asymmetry": 0.52, "isotope": "25Mg", "quadrupole_coupling_size_MHz": 2.13, "highest_NQR_line_MHz": 0.61}, "Ti": {"Vzz_1e21_V_per_m2": 0.95, "asymmetry": 0.2, "Vzz_axis": "along b", "isotope": "49Ti", "quadrupole_coupling_size_MHz": 5.69, "highest_NQR_line_MHz": 1.21}, "Pd1": {"Vzz_1e21_V_per_m2": 4.02, "asymmetry": 0.6, "isotope": "105Pd", "quadrupole_coupling_size_MHz": 64.2, "highest_NQR_line_MHz": 18.1}, "Pd2": {"Vzz_1e21_V_per_m2": 5.56, "asymmetry": 0.45, "isotope": "105Pd", "quadrupole_coupling_size_MHz": 88.7, "highest_NQR_line_MHz": 25.7}, "Pd3": {"Vzz_1e21_V_per_m2": -7.23, "asymmetry": 0.54, "isotope": "105Pd", "quadrupole_coupling_size_MHz": 115, "highest_NQR_line_MHz": 32.9}, "Pd4": {"Vzz_1e21_V_per_m2": -5.64, "asymmetry": 0.54, "isotope": "105Pd", "quadrupole_coupling_size_MHz": 90.0, "highest_NQR_line_MHz": 25.7}}}, "structure": {"cell": {"a": 14.036, "b": 3.999, "c": 6.194, "beta": 106.21}, "sites": [["Mg", "4i", 0.2781, 0, 0.3482], ["Ti", "2a", 0, 0, 0], ["Pd", "4i", 0.0929, 0, 0.4498], ["Pd", "4i", 0.1777, 0, 0.9144], ["Pd", "4i", 0.3628, 0, 0.8201], ["Pd", "4i", 0.4588, 0, 0.2715]], "relaxed_in": "r²SCAN", "starting_structure": "a calculated one from the Alexandria database"}, "ground_state": {"method": "r²SCAN", "program": "our DFT code", "energy_above_hull_meV_per_atom": 54, "magnetic_order": "none"}, "notes_on_the_results": {"notes": ["The gradient at Pd1, Pd2, Pd3 and Pd4 is what is left of large parts that cancel. In our repeats of gradients over 0.3 × 10²¹ V/m² that passed our other checks, our DFT code's and VASP's sizes differed by over a quarter at 3 of 36 sites of Pd and 12 of 55 of Pt.", "At Mg, Pd1, Pd2, Pd3 and Pd4, a coarser mesh of k-points may change the gradient by up to a quarter, or by 0.04 × 10²¹ V/m² where it is small."]}, "run_times": {"this_property": ["Our DFT code, r²SCAN single point with electric field gradients, 2 runs (11 atoms): 19 s (600 k-points) and 33 s (1,280 k-points) on 16 vCPUs (AMD EPYC)."]}}